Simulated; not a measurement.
{"formula": "Ag5Al2F12", "space_group": "C2/m", "property": "phonon spectrum", "method": {"name": "harmonic phonons by finite displacements in r²SCAN", "program": "The DFT code for the forces and phonopy 4.13 for the interpolation, with our own scripts for the force constants and sums", "known_error": "In our tests of r²SCAN on magnetic insulators, mostly with a U, the highest optical frequency at Γ, without any longitudinal shift, was typically 1% from the measured one and at worst 35% (17 crystals), and the entropy, which lacks the spins' part, up to 22% too low (4)."}, "notes": ["The force constants are from frozen waves at 8 distinct wavevectors, on a superlattice that is at least 11 Å across.", "Its magnetic state has less symmetry than its space group, as has any distortion that comes with it, which can split modes, and where it makes two kinds of one named point, the softer is listed.", "The LO–TO splitting is from Born charges and ε∞ found by perturbation theory with PBEsol+U, on the crystal as relaxed in PBEsol+U, with a U of 5 eV on Ag, so the longitudinal modes and the highest frequency are less sure than the rest.", "The optical frequencies at Γ are without the shift of the longitudinal modes.", "The sums over the modes are given whether or not the crystal survives to each temperature, and leave out anharmonicity, thermal expansion and the spins' part.", "An instability between the calculated wavevectors could be missed, as could a weak one to a uniform strain.", "The Debye temperature is that of a Debye spectrum with the same mean frequency, and can lie far from the usual one, which rests on the sound waves.", "The dispersion's lines are in the reciprocal axes of the conventional cell, and run from Γ up to the wave that doubles the primitive cell. A point with * is interpolated, which is least sure for the lowest branches, and can make a real mode imaginary. At ζ = 0 the longitudinal modes have their shift for that direction. The moments make some equivalent directions unlike. Each line is only one of those, and its indices don't say which.", "Wavevectors q are in the reciprocal axes of the conventional cell.", "The remaining notes are on the crystal's structure and ground state.", "r²SCAN can choose the wrong magnetic order, or give one to a crystal that really has none."], "caution": "Some of these results are doubtful; see the notes after them.", "structure": {"cell": {"a": 12.881, "b": 5.748, "c": 7.482, "beta": 108.1}, "sites": [["Ag", "2a", 0, 0, 0], ["Ag", "4i", 0.2907, 0, 0.1135], ["Ag", "4i", 0.2994, 0, 0.6808], ["Al", "4h", 0, 0.2493, 0.5], ["F", "4i", 0.0054, 0, 0.66], ["F", "4i", 0.495, 0, 0.3368], ["F", "8j", 0.132, 0.2405, 0.0616], ["F", "8j", 0.1426, 0.2568, 0.5642]], "relaxed_in": "r²SCAN", "starting_structure": "a calculated one from the Alexandria database"}, "values": {"has_imaginary_modes": null, "highest_frequency_cm-1": 750, "optical_frequencies_at_gamma_cm-1": [36, 42, 43, 46, 69, 70, 72, 73, 85, 86, 90, 97, 104, 109, 115, 119, 128, 146, 166, 168, 173, 175, 178, 196, 203, 224, 237, 242, 259, 266, 269, 275, 277, 282, 283, 314, 340, 346, 356, 359, 362, 377, 401, 422, 426, 448, 457, 495, 538, 562, 562, 606, 683, 703], "highest_longitudinal_frequency_at_gamma_cm-1": 750, "frequencies_at_zone_boundary_cm-1": {"q = (1, 0, 0)": [15, 33, 35, 38, 46, 50, 62, 63, 66, 72, 86, 90, 93, 98, 98, 101, 113, 116, 131, 131, 146, 150, 152, 159, 184, 186, 188, 204, 225, 244, 247, 257, 264, 269, 271, 275, 283, 285, 314, 340, 348, 360, 362, 371, 376, 410, 426, 434, 448, 455, 497, 540, 561, 562, 607, 677, 740], "q = (0, 0, 1/2)": [20, 26, 26, 27, 55, 57, 57, 65, 68, 68, 71, 78, 88, 92, 94, 111, 112, 120, 121, 128, 149, 168, 171, 171, 177, 193, 197, 198, 225, 237, 242, 260, 266, 269, 277, 282, 282, 283, 314, 334, 346, 359, 360, 366, 379, 405, 420, 426, 448, 457, 495, 538, 562, 605, 609, 683, 711], "q = (1/2, 1/2, 0)": [29, 38, 48, 50, 54, 55, 57, 65, 72, 74, 80, 83, 97, 101, 109, 121, 122, 126, 132, 141, 150, 156, 164, 164, 166, 184, 206, 219, 221, 225, 233, 252, 253, 258, 279, 298, 318, 324, 336, 338, 349, 370, 376, 381, 387, 396, 411, 431, 450, 461, 479, 522, 548, 588, 589, 696, 700], "q = (1/2, 1/2, 1/2)": [35, 42, 46, 51, 53, 54, 67, 68, 75, 80, 83, 93, 96, 100, 102, 110, 124, 126, 139, 143, 147, 155, 158, 167, 173, 182, 206, 219, 221, 228, 230, 250, 252, 259, 279, 298, 313, 326, 336, 342, 350, 370, 378, 379, 386, 394, 410, 430, 449, 468, 487, 521, 546, 585, 586, 695, 699], "q = (1, 0, 1/2)": [36, 38, 42, 47, 50, 51, 52, 57, 74, 75, 82, 91, 94, 94, 100, 101, 113, 114, 125, 131, 147, 149, 150, 162, 187, 191, 193, 197, 226, 241, 249, 259, 263, 269, 270, 274, 282, 284, 314, 335, 346, 365, 366, 368, 376, 421, 423, 426, 448, 452, 495, 540, 561, 578, 605, 677, 737]}, "dispersion_cm-1": {"(ζ, 0, 0)": {"ζ = 0": [0, 0, 0, 37, 42, 43, 46, 69, 71, 72, 73, 85, 86, 90, 97, 104, 109, 115, 125, 132, 146, 167, 168, 173, 175, 178, 201, 203, 224, 243, 254, 259, 266, 269, 275, 277, 282, 283, 314, 340, 346, 356, 359, 362, 379, 410, 426, 443, 448, 457, 495, 538, 562, 562, 606, 683, 750], "ζ = 1/2*": [6, 21, 29, 41, 44, 52, 58, 61, 66, 73, 84, 85, 88, 92, 94, 100, 101, 128, 132, 132, 140, 159, 160, 167, 184, 185, 193, 201, 225, 243, 250, 259, 265, 269, 274, 276, 282, 282, 314, 340, 347, 360, 362, 365, 378, 410, 426, 438, 448, 456, 496, 539, 561, 562, 606, 680, 745], "ζ = 1": [15, 33, 35, 38, 46, 50, 62, 63, 66, 72, 86, 90, 93, 98, 98, 101, 113, 116, 131, 131, 146, 150, 152, 159, 184, 186, 188, 204, 225, 244, 247, 257, 264, 269, 271, 275, 283, 285, 314, 340, 348, 360, 362, 371, 376, 410, 426, 434, 448, 455, 497, 540, 561, 562, 607, 677, 740]}, "(0, ζ, 0)": {"ζ = 0": [0, 0, 0, 36, 42, 43, 48, 70, 70, 72, 73, 85, 86, 90, 97, 104, 109, 119, 121, 128, 146, 166, 168, 173, 178, 178, 196, 204, 224, 237, 243, 259, 269, 275, 277, 282, 283, 289, 314, 340, 346, 357, 359, 377, 389, 401, 422, 426, 457, 495, 513, 540, 562, 562, 606, 683, 703], "ζ = 1/2*": [29, 40, 46, 50, 52, 56, 58, 64, 67, 78, 83, 87, 96, 96, 107, 119, 120, 133, 140, 144, 148, 148, 160, 165, 167, 187, 206, 215, 225, 228, 231, 252, 253, 257, 279, 299, 316, 324, 336, 338, 349, 370, 377, 381, 387, 394, 412, 428, 454, 461, 479, 523, 548, 587, 591, 690, 704], "ζ = 1": [15, 33, 35, 38, 46, 50, 62, 63, 66, 72, 86, 90, 93, 98, 98, 101, 113, 116, 131, 131, 146, 150, 152, 159, 184, 186, 188, 204, 225, 244, 247, 257, 264, 269, 271, 275, 283, 285, 314, 340, 348, 360, 362, 371, 376, 410, 426, 434, 448, 455, 497, 540, 561, 562, 607, 677, 740]}, "(0, 0, ζ)": {"ζ = 0": [0, 0, 0, 36, 42, 43, 46, 69, 72, 73, 74, 85, 90, 91, 97, 104, 109, 115, 122, 138, 146, 168, 169, 173, 175, 195, 203, 210, 224, 237, 243, 259, 266, 269, 277, 281, 282, 283, 314, 340, 346, 356, 359, 362, 378, 403, 423, 426, 448, 457, 495, 538, 562, 606, 607, 683, 711], "ζ = 1/4*": [12, 14, 33, 35, 40, 47, 54, 65, 67, 72, 75, 85, 86, 94, 99, 100, 110, 118, 122, 134, 147, 168, 169, 173, 176, 195, 201, 203, 225, 237, 242, 259, 266, 269, 277, 282, 282, 283, 314, 336, 346, 357, 361, 363, 378, 404, 422, 426, 448, 457, 495, 538, 562, 605, 608, 683, 711], "ζ = 1/2": [20, 26, 26, 27, 55, 57, 57, 65, 68, 68, 71, 78, 88, 92, 94, 111, 112, 120, 121, 128, 149, 168, 171, 171, 177, 193, 197, 198, 225, 237, 242, 260, 266, 269, 277, 282, 282, 283, 314, 334, 346, 359, 360, 366, 379, 405, 420, 426, 448, 457, 495, 538, 562, 605, 609, 683, 711]}}, "density_of_states": {"bin_width_cm-1": 40, "percent_of_modes": [4, 13, 13, 9, 9, 5, 9, 4, 7, 7, 5, 3, 2, 3, 3, 1, 0, 3, 1]}, "mean_frequency_cm-1": 254, "mean_frequency_by_element_cm-1": {"Ag": 95, "Al": 439, "F": 289}, "debye_temperature_of_the_mean_frequency_K": 487, "widest_gap_cm-1": 65, "branch_groups": [{"branches": 55, "range_cm-1": [0, 612], "kinetic_energy_percent": {"F": 64, "Ag": 27}}, {"branches": 2, "range_cm-1": [677, 750], "kinetic_energy_percent": {"Al": 59, "F": 41}}], "zero_point_energy_meV_per_atom": 47.2, "vibrational_free_energy_meV_per_atom": {"50 K": 46, "100 K": 42, "200 K": 26, "298 K": 0, "600 K": -119, "1000 K": -335}, "vibrational_entropy_J_per_K_mol_atoms": {"50 K": 4.3, "100 K": 10.7, "200 K": 21.3, "298 K": 29.3, "600 K": 45.2, "1000 K": 57.6}, "isochoric_heat_capacity_J_per_K_mol_atoms": {"50 K": 6.5, "100 K": 12.1, "200 K": 18.5, "298 K": 21.3, "600 K": 23.9, "1000 K": 24.5}, "isochoric_specific_heat_at_298_K_J_per_g_K": 0.493, "mean_on_site_force_constant_N_per_m": {"Ag": 86, "Al": 373, "F": 119}, "rms_displacement_along_one_axis_at_298_K_Å": null, "rms_displacement_along_one_axis_at_0_K_Å": null, "rms_displacement_by_axis_at_298_K_Å": null}, "ground_state": {"method": "r²SCAN", "program": "dft", "energy_above_hull_meV_per_atom": 66, "magnetic_order": "antiferromagnetic"}, "notes_on_the_results": {"notes": ["The zone's boundary is listed only where a wave doubles the cell. The softest mode there has 69% of its kinetic energy on Ag and 24% on F, and moves the atoms mostly along c.", "A mode at Γ or on the zone's boundary is too soft, beside the calculation's noise, to be sure of its frequency or that it's real, so the displacements are unsettled and may be far off, and the sums at 50 to 200 K are less sure than the rest.", "The forces are those of its calculated antiferromagnetic order at 0 K.", "The remaining notes are on the crystal's structure and ground state.", "Without a U, the gap in r²SCAN of a compound with moments on an open d shell can be several times too narrow."]}, "run_times": {"this_property": ["r²SCAN single point, 273 runs (spin-polarised): from 96 s (38 atoms, 144 k-points) to 13 min (76 atoms, 72 k-points) on 16 vCPUs (Intel Xeon), summing to 24 h.", "PBEsol+U single point, 3 runs (38 atoms, spin-polarised): from 19 s (24 k-points) to 80 s (80 k-points) on 16 vCPUs (Intel Xeon), summing to 2.0 min.", "PBEsol+U search for the lowest filling of the orbitals (38 atoms, 6 k-points, spin-polarised, light settings): 40 s on 4 vCPUs (Intel Xeon).", "PBEsol+U relaxation (38 atoms, 24 k-points, spin-polarised, 7 steps): 35 s on 16 vCPUs (Intel Xeon).", "PBEsol+U single point with band energies, 2 runs (38 atoms, 80 k-points, spin-polarised): 98 s (bands at 85 k-points) and 2.1 min (bands at 54 k-points) on 16 vCPUs (Intel Xeon).", "PBEsol+U DFPT permittivity and Born charges with their ground state (38 atoms, 48 k-points, further k-points of its own for the field's response, spin-polarised): 9.3 min on 16 vCPUs (Intel Xeon).", "phonopy, phonon spectrum and thermal properties from given force constants (19 atoms): 25 s on 4 vCPUs (Intel Xeon).", "phonopy, phonon density of states from given force constants (19 atoms): 10 s on 4 vCPUs (Intel Xeon).", "phonopy, phonon dispersion from given force constants (19 atoms): 2 s on 4 vCPUs (Intel Xeon).", "Together these used 392 vCPU-hours."]}}